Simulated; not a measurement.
{"formula": "TbInO3", "space_group": "P6_3cm", "property": "relaxed structure and ground state", "method": {"name": "PBEsol", "program": "VASP 6.6.1", "in_general": "The crystal is relaxed with density functional theory in VASP, a plane-wave PAW code, using PBEsol, a GGA functional, with spin. DFT starts from a learned potential's guess (PET-MAD or PET-OMat) where that lies near the starting structure, and from the starting structure too where the guess goes far. A few collinear magnetic orders are tried wherever a moment survives, and the relaxation keeps the starting symmetry unless such an order lowers it. All this is at 0 K, for perfectly ordered crystals, without zero-point energy, spin–orbit coupling, a Hubbard U or long-range dispersion forces. VASP gives the energies, forces and stresses, and our own optimiser moves the atoms and the cell, with the stress corrected for the finite cutoff.", "caveats": ["Holding 4f in the core can leave false steps in formation energy against La and Lu, which keep it in the valence. We haven't measured them in PBEsol. A frozen 4f shell overstates the lanthanides' contraction. In our r²SCAN tests against measured cells, insulators' volumes were typically 2% too large with Pr or Nd and 1 to 2% too small with Dy to Tm, against 0.5% too large with Y, La or Lu.", "Tb's filled 4f level can really lie above the anions' bands, and narrow the gap greatly. Tb₂O₃'s measured optical gap is 3.8 eV (quoted by Gillen et al., arXiv:1208.0503), while in our test HSE06 gave 5.1 with that shell frozen.", "Our PAW files hold the 4f electrons of Tb in the core, as those of a trivalent ion, so its 4f moments and levels are left out unless a method treats that shell by name."]}, "notes": ["Tb is calculated as trivalent, with its 4f electrons held in the core, so their moment and levels are left out."], "structure": {"cell": {"a": 6.294, "c": 12.23}, "sites": [["Tb", "2a", 0, 0, 0], ["Tb", "4b", "1/3", "2/3", 0.0373], ["In", "6c", 0.3335, 0, 0.2711], ["O", "2a", 0, 0, 0.3037], ["O", "4b", "1/3", "2/3", 0.241], ["O", "6c", 0.3053, 0, 0.0996], ["O", "6c", 0.3627, 0, 0.4407]], "relaxed_in": "PBEsol", "starting_structure": "a measured one from the Crystallography Open Database", "before_relaxation": {"space_group": "P6_3cm", "cell": {"a": 6.309, "c": 12.307}, "sites": [["Tb", "2a", 0, 0, 0], ["Tb", "4b", "1/3", "2/3", 0.0321], ["In", "6c", 0.334, 0, 0.2688], ["O", "2a", 0, 0, 0.3], ["O", "4b", "1/3", "2/3", 0.246], ["O", "6c", 0.317, 0, 0.1001], ["O", "6c", 0.3654, 0, 0.4367]]}}, "values": {"volume_Å3_per_atom": 13.98, "density_g_per_cm3": 7.64, "formation_energy_eV_per_atom": -2.65, "band_gap_eV": 2.09, "least_direct_gap_eV": 2.23, "magnetic_order_without_4f_moments": "none"}, "measured": ["Measured at an unlisted temperature: a = 6.309 Å and c = 12.307 Å (Min et al., Crystals, 2023; COD 1568586). The relaxed volume is 1.1% smaller. In the measured cell, the relaxed fractional coordinates put every atom within 0.08 Å of its measured place."], "notes_on_the_results": {"notes": ["Relaxed TbInO₃: space group P6_3cm, 30 atoms in the primitive cell, 13.98 Å³ per atom, 7.64 g/cm³", "Neighbours: Tb1 and Tb2 have 7 O at 2.27 to 2.49 Å. In has 5 O at 2.08 to 2.14 Å [InO₅ trigonal bipyramid]. O1 and O2 have 3 In at 2.13 to 2.14 Å and 1 Tb at 2.40 to 2.49 Å. O3 and O4 have 1 In at 2.08 to 2.11 Å and 3 Tb at 2.27 to 2.40 Å. The shortest Tb–In distance is 3.50 Å, In–In 3.63 Å and Tb–Tb 3.63 Å.", "Formation energy: −2.650 eV per atom, from hcp Tb (space group P6_3/mmc), tetragonal In (space group I4/mmm) and O₂ molecules.", "Holding 4f in the core can leave false steps in formation energy against La and Lu, which keep it in the valence. We haven't measured them in PBEsol. A frozen 4f shell overstates the lanthanides' contraction. In our r²SCAN tests against measured cells, insulators' volumes were typically 2% too large with Pr or Nd and 1 to 2% too small with Dy to Tm, against 0.5% too large with Y, La or Lu. Tb's filled 4f level can really lie above the anions' bands, and narrow the gap greatly. Tb₂O₃'s measured optical gap is 3.8 eV (quoted by Gillen et al., arXiv:1208.0503), while in our test HSE06 gave 5.1 with that shell frozen.", "Magnetism: no moments survive from a start with parallel spins. Tb's 4f moment is left out, since its 4f electrons are held in the core.", "Band gap (PBEsol): 2.09 eV, indirect, from a point near k = (0.39, 0, 0) to Γ. The least direct gap is 2.23 eV, at Γ. Here k is in the reciprocal axes of the conventional cell."]}, "run_times": {"this_calculation": ["The learned potential PET-OMat, first guess at the structure, which DFT may not use (30 atoms): 9 s on 4 vCPUs (AMD EPYC).", "VASP, PBEsol single point, 2 runs (30 atoms): 74 s (18 k-points, spin-polarised, light settings) and 2.0 min (75 k-points) on 32 vCPUs.", "The learned potential PET-OMat, finite-difference Hessian to precondition DFT's relaxation (30 atoms): 10 s on 4 vCPUs (AMD EPYC).", "VASP, PBEsol relaxation (30 atoms, 18 k-points, 3 steps): 2.7 min on 32 vCPUs (AMD EPYC).", "VASP, PBEsol single point with band energies (30 atoms, 32 k-points, bands at 53 k-points): 7.5 min on 32 vCPUs (AMD EPYC).", "Together these used 7.2 vCPU-hours."]}}